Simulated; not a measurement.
{"formula": "Pd5GeBi", "space_group": "P4/mmm", "property": "optical response and colour of a metal", "method": {"name": "r²SCAN", "program": "dft", "known_error": "In our tests on 21 metals, its reflectance near 633 nm missed the measured one by 4 percentage points in the median, but by 19 to 28 in copper, TiN and AuAl₂, and in an earlier test by 38 in VN."}, "notes": ["The spectrum is that of independent particles, without local fields or spin–orbit coupling. The free electrons' damping isn't calculated, but taken as 0.1 eV. The transitions between bands are smeared by 0.1 eV, and their lifetimes, which would smooth peaks and dips, are left out.", "A reflectance is a flat surface's at normal incidence, and the colour is that of its mirror reflection in daylight. They and ε are means over polarisations. The film is free-standing and has that mean ε, and the sunlight is AM1.5G. The sphere is far smaller than the wavelength, and a value for a range is a mean over photon energy.", "The lowest plasmon is taken as the first energy at which ε₁ rises through zero with an ε₂ under 2, or under 5 if that zero is sharp. The strongest peak of energy loss can lie far higher. Over 8 eV ε₁ often grazes zero, so the plasmon can be many eV wide, and another zero could have counted. Its energy hasn't been tested against measurement."], "structure": {"cell": {"a": 4.05, "c": 7.18}, "sites": [["Pd", "1a", 0, 0, 0], ["Pd", "4i", 0, 0.5, 0.2963], ["Ge", "1b", 0, 0, 0.5], ["Bi", "1c", 0.5, 0.5, 0]], "relaxed_in": "r²SCAN", "starting_structure": "a calculated one, made by putting other elements into a structure from the Materials Project or the Crystallography Open Database and relaxing it with the learned potential PET-OMat"}, "values": {"unscreened_plasma_energy_of_free_electrons_eV": 4.19, "least_unscreened_plasma_energy_over_polarisations_eV": 4.09, "polarisation_of_plasmon_and_onset": "none, as they are those of the mean ε", "lowest_plasmon_eV": 19.58, "interband_onset_eV": null, "reflectance_percent": {"450 nm": 56, "550 nm": 58, "633 nm": 62, "650 nm": 62}, "permittivity_at_633_nm": {"ε1": -7.2, "ε2": 22}, "interband_ε2": {"0.5 eV": 67, "0.75 eV": 47, "1 eV": 38, "1.25 eV": 33, "1.5 eV": 33, "2 eV": 20, "3 eV": 11, "5 eV": 6.9}, "plasmonic_quality_−ε1/ε2_at_633_nm": 0.33, "colour_CIELAB": {"L*": 81, "a*": 2, "b*": 2, "C*": 3}, "sunlight_absorbed_by_an_opaque_piece_percent": 38, "daylight_through_a_10_nm_film_percent": 24, "width_of_hyperbolic_range_eV": 0.0, "absorption_of_a_small_sphere_in_water_um2_per_um3": {"400 to 700 nm": 17, "700 to 1350 nm": 4.4}, "mean_interband_ε2_from_800_to_2500_nm": 41}, "ground_state": {"method": "r²SCAN", "program": "dft", "energy_above_hull_meV_per_atom": 0, "magnetic_order": "none"}, "notes_on_the_results": {"notes": ["The free electrons' plasma energy is 4.19 eV (4.2 across c and 4.1 along c). The mean ε₁ first rises through zero at 1.22 eV, but with an ε₂ of 34 that is too damped to count as a plasmon. The lowest zero that is sharp, or has little loss, is the plasmon at 19.58 eV.", "Up to 8 eV, the mean ε₂ of the transitions between bands has a local peak of 72 at 0.4 eV. It is already over 1 at 0.3 eV, the lowest energy that is looked at, so no onset is given. A clear window, in which it stays under 1 just above the plasmon, is looked for only where the plasmon lies under 5 eV.", "At 633 nm, depending on the polarisation, it reflects 63% across c and 59% along c, a contrast of 5 points by the unrounded values.", "The absorption of a small sphere of it in water has no strong, clear peak between 0.5 and 5 eV, but rises to 65 μm² per μm³ by 5 eV. The sphere's plasmon needs ε₁ near −3.5 and a small ε₂.", "From 4.63 eV to 5.39 eV, ε₁ is negative for one polarisation and positive for another, and that is the widest of several such stretches. But to count as hyperbolic it has to be larger in size than ε₂ in both, and no such range is 0.05 eV wide. Within that stretch it comes nearest at 4.99 eV, where ε is −1.1 + 6.7i across c and 1.2 + 7.3i along c."]}, "run_times": {"this_property": ["r²SCAN single point with independent-particle optics (7 atoms, 486 k-points, 122 bands, k·p interpolation between the k-points): 76 s on 4 vCPUs (AMD EPYC)."]}}